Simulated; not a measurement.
{"formula": "Zn2NI", "space_group": "Pnma", "property": "effective masses", "method": {"name": "r²SCAN without spin–orbit coupling or phonons, as the bare bands' conductivity masses, averaged over each edge's carriers at 300 K", "program": "The DFT code and BoltzTraP2 26.3.1", "known_error": "In our tests against HSE06 with spin–orbit coupling, r²SCAN's mean masses were 8% off for the electrons of 12 semiconductors and 13% off for the holes of nine, which were mostly too light."}, "notes": ["A carrier's mass is the harmonic mean over directions.", "The distance to the next band is the least at one k-point, among the states within 0.1 eV of the edge.", "Spin–orbit coupling on its heavy atoms can change the masses markedly.", "Coordinates of k are in the reciprocal axes of the conventional cell.", "The remaining notes are on the crystal's structure and ground state.", "The gap in r²SCAN is typically 20 to 30% too narrow, by our tests.", "With spin–orbit coupling a gap in r²SCAN is usually too narrow, so it needn't be nearer the real one than the gap without."], "values": {"electron_mass_mₑ": 0.21, "electron_masses_by_direction_mₑ": {"along c": 0.2, "along b": 0.2, "along a": 0.22}, "electron_density_of_states_mass_mₑ": 0.2, "effective_density_of_conduction_states_at_300_K_per_cm3": 2.3e+18, "conduction_bottom_at": "Γ", "distance_to_the_next_conduction_band_eV": 1.06, "hole_mass_mₑ": 1.3, "hole_masses_by_direction_mₑ": {"along a": 0.64, "along c": 2.0, "along b": 3.2}, "hole_density_of_states_mass_mₑ": 2.4, "effective_density_of_valence_states_at_300_K_per_cm3": 9.3e+19, "valence_top_at": "near k = (0, 0.4, 0)", "distance_to_the_next_valence_band_eV": 0.0}, "structure": {"cell": {"a": 6.378, "b": 6.252, "c": 7.952}, "sites": [["Zn", "4a", 0, 0, 0], ["Zn", "4c", 0.1564, 0.25, 0.2992], ["N", "4c", 0.4434, 0.25, 0.3734], ["I", "4c", 0.4174, 0.25, 0.8827]], "relaxed_in": "r²SCAN", "starting_structure": "a calculated one from the Materials Project"}, "ground_state": {"method": "r²SCAN", "program": "dft", "energy_above_hull_meV_per_atom": 0, "magnetic_order": "none"}, "run_times": {"this_property": ["r²SCAN single point with band energies, 6 runs (16 atoms, 36 k-points): from 8 s (bands at 39 k-points) to 23 s (bands at 320 k-points) on 16 vCPUs (AMD EPYC), summing to 1.7 min.", "r²SCAN single point with band energies (16 atoms, 36 k-points, bands at 1 k-point): 13 s on 4 vCPUs (AMD EPYC).", "BoltzTraP2, band interpolation and Boltzmann transport (16 atoms, 6 bands, 725 irreducible k-points): 18 s on 4 vCPUs (AMD EPYC).", "Together these used 29 vCPU-minutes."]}}